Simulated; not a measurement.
{"material": "amorphous Y₀.₇Si₀.₃O₁N₀.₄₃ on InGaAs₂", "family": "amorphous insulators on silicon, germanium and other cubic channels", "design": {"channel": "InGaAs2", "host": "Y", "guest": "Si", "share": 0.3, "nitrogen": 0.3}, "what": "one periodic stack of amorphous Y₀.₇Si₀.₃O₁N₀.₄₃ and InGaAs₂(001), with two interfaces", "formula": "Ga24In24Y42As40N28O69Si18", "method": "A stack is periodic, with two abrupt interfaces on InGaAs₂(001), and has no native oxide, interlayer, hydrogen or fixed charge. Both of the channel's faces end in Ga and In. The insulator has just enough extra anions to take the electrons of the faces' cut bonds. The channel is an unstrained, ordered cell of eight atoms, and not a random alloy. The insulator was melted and quenched between the faces by the learned potential PET-MAD, with every mass set to 25 u, under restraints that keep the channel whole, its back bonds free of anions, the anions apart and the film unpolarised. Then r²SCAN relaxed it for up to about eight steps at one k-point, with the channel's inner planes held, and lined up the two sides by the potentials at their atoms. The insulator's edges are medians over 6 cells of the glass alone, which PET-MAD quenched and r²SCAN relaxed. They are from PBE0 with 1/ε∞ of exact exchange, in one snapshot of PET-MAD's zero-point and 300 K vibrations. The channel's edges are HSE06's at r²SCAN's lattice, with the valence edge raised as spin–orbit coupling raises r²SCAN's. The code is our DFT code, but for the channel's lattice and spin–orbit shift and the glass's ε∞, which are VASP's.", "check_against_measurements": {"summary": "This method failed its check, against internal photoemission from one group on 12 channels and photoemission from seven groups on silicon. Between channels, a change in the insulator's conduction edge over the channel's valence edge was 0.68 eV off (root mean square), where 0.5 was allowed and predicting no change gives 0.70. A change of insulator was 0.69 eV off for electrons, against 0.64, and 0.87 for holes, against 0.92. Without silica, both were about twice as far off as predicting no change. Against internal photoemission, the conduction edges of insulators other than silica lay 0.5 eV too low on silicon, on average, and 0.5 eV too high on germanium. Barriers for holes were 0.7 eV too high on average, and Al₂O₃'s and HfO₂'s on silicon 0.9 to 2.3 eV too high. Nine of the alloy channels weren't compared, SiGe among them. The channel's gap, which the barrier for electrons subtracts, is unchecked, as are the density, the permittivity and the bonds.", "properties": {}}, "caveats": ["The potential feels no long-range field, and it sets where the ions near the interface end up, and so the interface's dipole. Melting eight pairs again in r²SCAN moved their mean barriers by up to 0.7 eV, and the standard errors leave that out.", "A stack has a gap if r²SCAN gives it over 0.3 eV at its one k-point. The others are averaged in, and the mean is unsound if they are the majority.", "By our own rule, a cell is partly crystallised if its cations' strongest Bragg peak is over half a perfect crystal's. Glassy ones have 0.15 to 0.4 of it, and some lie between.", "The hybrid's gaps of these glasses can miss those of real films by about 2 eV either way. Silica's is 9.9 eV against a measured 8.9 (Afanas'ev and Stesmans, 2000)."], "this_stack": {"electron_barrier_ev": 2.321, "hole_barrier_ev": 1.742, "r2scan_gap_at_one_k_point_ev": 1.254}, "mean_of_all_stacks": {"electron_barrier_ev": 2.56, "hole_barrier_ev": 1.503, "percent_with_a_gap": 90.0}, "partly_crystallised": false, "strongest_bragg_peak_of_the_cations": 0.162, "mean_atom_of_the_channel_faces": {"bonds_to_insulator_anions": 1.938, "bonds_to_insulator_cations": 0.188, "bonds_along_the_face": 0.0, "share_with_under_four_bonds": 0.125}, "largest_force_left_ev_angstrom": 0.43, "quench_ps": 13.8, "structure_from_learned_potential": {"lattice_angstrom": [[11.782, 0.0, 0.0], [0.0, 11.782, 0.0], [0.0, 0.0, 33.039]], "sites_fractional": [["Ga", 0.9848, 0.0045, 0.4456], ["In", 0.1813, 0.2007, 0.4404], ["Ga", 0.9942, 0.4784, 0.4514], ["In", 0.1774, 0.7142, 0.4541], ["Ga", 0.5609, 0.0478, 0.4392], ["In", 0.7743, 0.2612, 0.4512], ["Ga", 0.4873, 0.4626, 0.4368], ["In", 0.7845, 0.7876, 0.4464], ["As", 0.1112, 0.3729, 0.3994], ["As", 0.3853, 0.1303, 0.4056], ["As", 0.1039, 0.867, 0.4028], ["As", 0.3827, 0.6292, 0.4103], ["As", 0.628, 0.3638, 0.3996], ["As", 0.8828, 0.1315, 0.3987], ["As", 0.622, 0.8762, 0.4008], ["As", 0.8892, 0.6256, 0.4057], ["Ga", 0.999, 0.2485, 0.3546], ["In", 0.2498, 0.9942, 0.3595], ["Ga", 0.9968, 0.7482, 0.3565], ["In", 0.254, 0.5028, 0.3581], ["Ga", 0.4986, 0.2495, 0.3564], ["In", 0.7536, 0.0038, 0.355], ["Ga", 0.4986, 0.7459, 0.3574], ["In", 0.7528, 0.5062, 0.3578], ["As", 0.1151, 0.125, 0.312], ["As", 0.385, 0.375, 0.312], ["As", 0.1151, 0.625, 0.312], ["As", 0.385, 0.875, 0.312], ["As", 0.6151, 0.125, 0.312], ["As", 0.885, 0.375, 0.312], ["As", 0.6151, 0.625, 0.312], ["As", 0.885, 0.875, 0.312], ["Ga", 0.0, 0.0, 0.2674], ["In", 0.25, 0.25, 0.2674], ["Ga", 0.0, 0.5, 0.2674], ["In", 0.25, 0.75, 0.2674], ["Ga", 0.5, 0.0, 0.2674], ["In", 0.75, 0.25, 0.2674], ["Ga", 0.5, 0.5, 0.2674], ["In", 0.75, 0.75, 0.2674], ["As", 0.1151, 0.375, 0.2229], ["As", 0.385, 0.125, 0.2229], ["As", 0.1151, 0.875, 0.2229], ["As", 0.385, 0.625, 0.2229], ["As", 0.6151, 0.375, 0.2229], ["As", 0.885, 0.125, 0.2229], ["As", 0.6151, 0.875, 0.2229], ["As", 0.885, 0.625, 0.2229], ["Ga", 0.0, 0.25, 0.1783], ["In", 0.25, 0.0, 0.1783], ["Ga", 0.0, 0.75, 0.1783], ["In", 0.25, 0.5, 0.1783], ["Ga", 0.5, 0.25, 0.1783], ["In", 0.75, 0.0, 0.1783], ["Ga", 0.5, 0.75, 0.1783], ["In", 0.75, 0.5, 0.1783], ["As", 0.1151, 0.125, 0.1337], ["As", 0.385, 0.375, 0.1337], ["As", 0.1151, 0.625, 0.1337], ["As", 0.385, 0.875, 0.1337], ["As", 0.6151, 0.125, 0.1337], ["As", 0.885, 0.375, 0.1337], ["As", 0.6151, 0.625, 0.1337], ["As", 0.885, 0.875, 0.1337], ["Ga", 0.0067, 0.9949, 0.0888], ["In", 0.2553, 0.2471, 0.0886], ["Ga", 0.0006, 0.4974, 0.0906], ["In", 0.2574, 0.7451, 0.0874], ["Ga", 0.5006, 0.0022, 0.0892], ["In", 0.7523, 0.251, 0.0877], ["Ga", 0.4981, 0.5045, 0.0862], ["In", 0.7553, 0.7469, 0.0878], ["As", 0.1211, 0.3795, 0.0481], ["As", 0.3965, 0.1292, 0.0425], ["As", 0.1139, 0.8634, 0.0446], ["As", 0.4005, 0.6375, 0.0382], ["As", 0.6226, 0.3832, 0.043], ["As", 0.8988, 0.1287, 0.0454], ["As", 0.6224, 0.8827, 0.0462], ["As", 0.8977, 0.6237, 0.0446], ["Ga", 0.0187, 0.2526, 0.001], ["In", 0.2502, 0.9966, 0.0069], ["Ga", 0.0537, 0.6819, 0.9952], ["In", 0.2238, 0.5369, 0.0059], ["Ga", 0.534, 0.2415, 0.9978], ["In", 0.7501, 0.0183, 0.0039], ["Ga", 0.5469, 0.7795, 0.9879], ["In", 0.7509, 0.5245, 0.9988], ["O", 0.8716, 0.5763, 0.5601], ["O", 0.0936, 0.6002, 0.788], ["N", 0.108, 0.8508, 0.7972], ["O", 0.38, 0.1812, 0.8704], ["Y", 0.6807, 0.32, 0.6725], ["Si", 0.3604, 0.6022, 0.5649], ["O", 0.6617, 0.7781, 0.4997], ["N", 0.4809, 0.8699, 0.8532], ["O", 0.7597, 0.9339, 0.6513], ["N", 0.4557, 0.6538, 0.6029], ["O", 0.0483, 0.7882, 0.5235], ["O", 0.8407, 0.8414, 0.5561], ["Y", 0.1756, 0.5416, 0.7268], ["Y", 0.1918, 0.5011, 0.8436], ["N", 0.7667, 0.5069, 0.933], ["Y", 0.3106, 0.8228, 0.8223], ["Y", 0.8851, 0.6006, 0.6312], ["O", 0.0213, 0.0266, 0.9289], ["O", 0.4104, 0.6195, 0.5193], ["O", 0.0701, 0.6916, 0.7034], ["O", 0.0093, 0.9842, 0.5536], ["Y", 0.3305, 0.1463, 0.6028], ["Y", 0.679, 0.3664, 0.7904], ["N", 0.2412, 0.9898, 0.943], ["Y", 0.1045, 0.1647, 0.537], ["Y", 0.898, 0.3903, 0.5415], ["N", 0.1151, 0.562, 0.4798], ["N", 0.9802, 0.3167, 0.952], ["N", 0.996, 0.7757, 0.6318], ["Y", 0.6683, 0.7832, 0.6811], ["O", 0.358, 0.191, 0.7701], ["O", 0.7369, 0.2259, 0.9043], ["O", 0.6893, 0.6545, 0.6207], ["O", 0.2656, 0.0532, 0.5485], ["O", 0.6742, 0.226, 0.6165], ["Y", 0.39, 0.1173, 0.5049], ["Si", 0.9694, 0.7734, 0.6829], ["N", 0.649, 0.6669, 0.9759], ["O", 0.0376, 0.2125, 0.834], ["O", 0.0051, 0.5507, 0.9573], ["O", 0.8831, 0.0774, 0.868], ["O", 0.719, 0.9378, 0.8316], ["Y", 0.538, 0.3648, 0.5427], ["Si", 0.9236, 0.3726, 0.6923], ["Y", 0.9291, 0.6483, 0.9067], ["N", 0.5942, 0.199, 0.7921], ["O", 0.4278, 0.0491, 0.6502], ["Si", 0.6864, 0.1155, 0.9304], ["O", 0.5645, 0.5763, 0.9041], ["O", 0.7313, 0.0666, 0.5706], ["O", 0.5962, 0.0658, 0.8959], ["Y", 0.9608, 0.2222, 0.7769], ["O", 0.7213, 0.5351, 0.7554], ["Y", 0.6966, 0.9812, 0.5115], ["O", 0.324, 0.2937, 0.6427], ["N", 0.084, 0.0932, 0.475], ["O", 0.9893, 0.4573, 0.7232], ["N", 0.3125, 0.8534, 0.6249], ["O", 0.2427, 0.9614, 0.8614], ["Si", 0.5776, 0.5721, 0.6103], ["Y", 0.5169, 0.1556, 0.7354], ["O", 0.3129, 0.644, 0.8366], ["O", 0.4826, 0.3175, 0.9513], ["Y", 0.3186, 0.3164, 0.919], ["N", 0.2318, 0.665, 0.5715], ["Y", 0.2258, 0.8627, 0.5494], ["O", 0.196, 0.437, 0.9498], ["O", 0.5153, 0.4911, 0.7809], ["N", 0.9209, 0.0438, 0.7675], ["Y", 0.6275, 0.3854, 0.9123], ["Si", 0.4403, 0.804, 0.603], ["O", 0.4274, 0.8588, 0.6942], ["Y", 0.8126, 0.0242, 0.7109], ["O", 0.6839, 0.905, 0.7343], ["N", 0.0972, 0.3972, 0.5458], ["Y", 0.1201, 0.8667, 0.905], ["O", 0.5889, 0.3911, 0.8486], ["O", 0.5365, 0.3248, 0.7115], ["N", 0.1378, 0.1712, 0.7505], ["N", 0.2343, 0.3417, 0.8084], ["O", 0.6095, 0.6733, 0.8049], ["O", 0.427, 0.8421, 0.5554], ["Y", 0.6197, 0.0411, 0.6317], ["N", 0.7816, 0.0016, 0.9368], ["Y", 0.252, 0.4326, 0.5053], ["Si", 0.7609, 0.2033, 0.5784], ["Si", 0.6773, 0.6221, 0.9281], ["O", 0.9156, 0.7279, 0.8011], ["O", 0.0161, 0.3052, 0.6624], ["Si", 0.5946, 0.5955, 0.7634], ["N", 0.8797, 0.3902, 0.4763], ["O", 0.2448, 0.5256, 0.6603], ["N", 0.5476, 0.6802, 0.7251], ["Si", 0.2411, 0.2735, 0.7632], ["Y", 0.097, 0.9751, 0.7432], ["O", 0.4557, 0.202, 0.558], ["O", 0.0419, 0.4498, 0.8887], ["N", 0.2551, 0.3597, 0.7217], ["N", 0.1355, 0.1932, 0.6105], ["Y", 0.5909, 0.8537, 0.7923], ["O", 0.4532, 0.3967, 0.4853], ["Y", 0.9025, 0.9203, 0.8172], ["N", 0.9032, 0.23, 0.5856], ["O", 0.0296, 0.762, 0.9477], ["O", 0.615, 0.5265, 0.5649], ["O", 0.4133, 0.8287, 0.7683], ["Y", 0.6379, 0.8705, 0.8932], ["O", 0.9481, 0.0956, 0.6516], ["O", 0.3124, 0.6685, 0.7217], ["Y", 0.9139, 0.9389, 0.6136], ["O", 0.9333, 0.8742, 0.8853], ["O", 0.5066, 0.9713, 0.4897], ["Y", 0.4815, 0.5722, 0.8462], ["Y", 0.9437, 0.2668, 0.8843], ["Si", 0.9959, 0.2006, 0.6242], ["O", 0.9706, 0.9019, 0.7012], ["O", 0.8355, 0.4377, 0.6624], ["Y", 0.1789, 0.4079, 0.608], ["Si", 0.8985, 0.9946, 0.9073], ["Y", 0.4039, 0.9979, 0.8987], ["O", 0.2798, 0.8239, 0.4893], ["N", 0.6603, 0.1315, 0.4726], ["Si", 0.3454, 0.9396, 0.6653], ["N", 0.6415, 0.1431, 0.9772], ["O", 0.7209, 0.2948, 0.544], ["Si", 0.4194, 0.7511, 0.727], ["Si", 0.1442, 0.1012, 0.9397], ["O", 0.3592, 0.4334, 0.8709], ["O", 0.5107, 0.8708, 0.9445], ["N", 0.8447, 0.7019, 0.6925], ["O", 0.5625, 0.4662, 0.6412], ["Y", 0.7058, 0.13, 0.8404], ["O", 0.8434, 0.2858, 0.7186], ["N", 0.8795, 0.9205, 0.4814], ["Y", 0.1877, 0.2075, 0.6844], ["O", 0.7464, 0.716, 0.9002], ["O", 0.2542, 0.2484, 0.4993], ["O", 0.0538, 0.5467, 0.6152], ["Y", 0.3978, 0.4253, 0.6804], ["O", 0.2407, 0.003, 0.6892], ["Si", 0.0567, 0.4321, 0.9391], ["Y", 0.2013, 0.1481, 0.8428], ["Y", 0.0624, 0.6084, 0.5467], ["Y", 0.8919, 0.6116, 0.7482], ["Y", 0.1808, 0.6899, 0.639], ["Y", 0.4586, 0.7835, 0.4919], ["Y", 0.727, 0.684, 0.551], ["Si", 0.0558, 0.7217, 0.8107], ["O", 0.8192, 0.2863, 0.822], ["O", 0.132, 0.1421, 0.9875], ["O", 0.5558, 0.8584, 0.6225], ["N", 0.1627, 0.2031, 0.9058], ["O", 0.3501, 0.4585, 0.5679], ["O", 0.6591, 0.1288, 0.6899], ["Si", 0.9482, 0.8836, 0.5259], ["O", 0.0728, 0.6939, 0.8604], ["Y", 0.4294, 0.2977, 0.8232]]}, "structure_after_r2scan": {"lattice_angstrom": [[11.782, 0.0, 0.0], [0.0, 11.782, 0.0], [0.0, 0.0, 33.039]], "sites_fractional": [["Ga", 0.981, 0.002, 0.4454], ["In", 0.178, 0.2001, 0.4403], ["Ga", 0.9919, 0.4787, 0.4507], ["In", 0.1742, 0.7142, 0.4542], ["Ga", 0.5538, 0.0462, 0.4391], ["In", 0.7698, 0.2594, 0.4514], ["Ga", 0.4814, 0.4655, 0.4378], ["In", 0.7774, 0.7866, 0.4469], ["As", 0.1087, 0.3724, 0.399], ["As", 0.3826, 0.132, 0.4051], ["As", 0.1015, 0.8662, 0.4026], ["As", 0.3801, 0.632, 0.4098], ["As", 0.6228, 0.3652, 0.4005], ["As", 0.8818, 0.1316, 0.3985], ["As", 0.6193, 0.8762, 0.4002], ["As", 0.8856, 0.6265, 0.406], ["Ga", 0.998, 0.2476, 0.3545], ["In", 0.2492, 0.9932, 0.36], ["Ga", 0.995, 0.7469, 0.3566], ["In", 0.2528, 0.5012, 0.3586], ["Ga", 0.4975, 0.2497, 0.3565], ["In", 0.7528, 0.0029, 0.3554], ["Ga", 0.4987, 0.746, 0.3576], ["In", 0.7508, 0.5045, 0.3584], ["As", 0.1151, 0.125, 0.312], ["As", 0.385, 0.375, 0.312], ["As", 0.1151, 0.625, 0.312], ["As", 0.385, 0.875, 0.312], ["As", 0.6151, 0.125, 0.312], ["As", 0.885, 0.375, 0.312], ["As", 0.6151, 0.625, 0.312], ["As", 0.885, 0.875, 0.312], ["Ga", 0.0, 0.0, 0.2674], ["In", 0.25, 0.25, 0.2674], ["Ga", 0.0, 0.5, 0.2674], ["In", 0.25, 0.75, 0.2674], ["Ga", 0.5, 0.0, 0.2674], ["In", 0.75, 0.25, 0.2674], ["Ga", 0.5, 0.5, 0.2674], ["In", 0.75, 0.75, 0.2674], ["As", 0.1151, 0.375, 0.2229], ["As", 0.385, 0.125, 0.2229], ["As", 0.1151, 0.875, 0.2229], ["As", 0.385, 0.625, 0.2229], ["As", 0.6151, 0.375, 0.2229], ["As", 0.885, 0.125, 0.2229], ["As", 0.6151, 0.875, 0.2229], ["As", 0.885, 0.625, 0.2229], ["Ga", 0.0, 0.25, 0.1783], ["In", 0.25, 0.0, 0.1783], ["Ga", 0.0, 0.75, 0.1783], ["In", 0.25, 0.5, 0.1783], ["Ga", 0.5, 0.25, 0.1783], ["In", 0.75, 0.0, 0.1783], ["Ga", 0.5, 0.75, 0.1783], ["In", 0.75, 0.5, 0.1783], ["As", 0.1151, 0.125, 0.1337], ["As", 0.385, 0.375, 0.1337], ["As", 0.1151, 0.625, 0.1337], ["As", 0.385, 0.875, 0.1337], ["As", 0.6151, 0.125, 0.1337], ["As", 0.885, 0.375, 0.1337], ["As", 0.6151, 0.625, 0.1337], ["As", 0.885, 0.875, 0.1337], ["Ga", 0.0012, 0.9961, 0.0887], ["In", 0.257, 0.2447, 0.0897], ["Ga", 0.9976, 0.5023, 0.092], ["In", 0.256, 0.7441, 0.0877], ["Ga", 0.4996, 0.0033, 0.0885], ["In", 0.7496, 0.2518, 0.0873], ["Ga", 0.4965, 0.5043, 0.0862], ["In", 0.7483, 0.7524, 0.0885], ["As", 0.1142, 0.3759, 0.0515], ["As", 0.3923, 0.1288, 0.0412], ["As", 0.1116, 0.8608, 0.0433], ["As", 0.3959, 0.6392, 0.0357], ["As", 0.6175, 0.3831, 0.0417], ["As", 0.8921, 0.1262, 0.044], ["As", 0.6172, 0.8824, 0.044], ["As", 0.882, 0.62, 0.0455], ["Ga", 0.0122, 0.2546, 0.003], ["In", 0.2434, 0.0012, 0.0049], ["Ga", 0.0124, 0.7111, 0.9983], ["In", 0.2333, 0.5119, 0.0083], ["Ga", 0.5274, 0.2445, 0.9958], ["In", 0.7414, 0.0209, 0.0004], ["Ga", 0.5442, 0.7814, 0.9846], ["In", 0.7408, 0.5223, 0.9956], ["O", 0.8613, 0.5783, 0.5596], ["O", 0.0827, 0.5954, 0.7894], ["N", 0.0949, 0.8464, 0.7945], ["O", 0.3539, 0.175, 0.8698], ["Y", 0.6697, 0.3218, 0.6712], ["Si", 0.349, 0.6027, 0.5657], ["O", 0.6528, 0.7748, 0.4994], ["N", 0.4664, 0.8729, 0.8516], ["O", 0.7499, 0.9387, 0.6508], ["N", 0.445, 0.6553, 0.6031], ["O", 0.0389, 0.7881, 0.5238], ["O", 0.8299, 0.8429, 0.5555], ["Y", 0.1623, 0.5431, 0.7274], ["Y", 0.1823, 0.4954, 0.8441], ["N", 0.7669, 0.5121, 0.9297], ["Y", 0.2942, 0.8197, 0.822], ["Y", 0.8745, 0.6039, 0.6313], ["O", 0.0069, 0.0279, 0.9321], ["O", 0.3966, 0.6197, 0.5197], ["O", 0.0533, 0.6898, 0.7039], ["O", 0.9981, 0.9859, 0.5529], ["Y", 0.318, 0.1482, 0.6037], ["Y", 0.6505, 0.3624, 0.7815], ["N", 0.229, 0.9951, 0.9413], ["Y", 0.0934, 0.164, 0.5368], ["Y", 0.8901, 0.3926, 0.5407], ["N", 0.1113, 0.5624, 0.4795], ["N", 0.972, 0.3382, 0.9582], ["N", 0.9857, 0.7789, 0.6325], ["Y", 0.657, 0.7889, 0.6812], ["O", 0.3488, 0.1935, 0.7649], ["O", 0.7264, 0.2329, 0.9025], ["O", 0.6766, 0.6553, 0.6214], ["O", 0.252, 0.0521, 0.5498], ["O", 0.6594, 0.232, 0.6138], ["Y", 0.3752, 0.1105, 0.5063], ["Si", 0.9566, 0.7764, 0.6834], ["N", 0.644, 0.6675, 0.9725], ["O", 0.0239, 0.2675, 0.8341], ["O", 0.0503, 0.5669, 0.9712], ["O", 0.886, 0.0971, 0.8681], ["O", 0.7085, 0.9412, 0.8315], ["Y", 0.5267, 0.3635, 0.544], ["Si", 0.9113, 0.3734, 0.6915], ["Y", 0.9219, 0.6447, 0.9055], ["N", 0.5772, 0.1876, 0.7909], ["O", 0.4176, 0.051, 0.6498], ["Si", 0.6733, 0.1212, 0.9274], ["O", 0.5632, 0.5789, 0.8999], ["O", 0.7216, 0.0698, 0.5696], ["O", 0.5819, 0.0731, 0.8934], ["Y", 0.9444, 0.2326, 0.7773], ["O", 0.7047, 0.5385, 0.7525], ["Y", 0.6905, 0.98, 0.5111], ["O", 0.3145, 0.2934, 0.6446], ["N", 0.0816, 0.0903, 0.4745], ["O", 0.9759, 0.4555, 0.7234], ["N", 0.3018, 0.855, 0.6251], ["O", 0.222, 0.9619, 0.8601], ["Si", 0.5653, 0.5724, 0.6113], ["Y", 0.5058, 0.1491, 0.7335], ["O", 0.2999, 0.6384, 0.8353], ["O", 0.4763, 0.3198, 0.9489], ["Y", 0.3111, 0.3067, 0.9179], ["N", 0.221, 0.666, 0.5725], ["Y", 0.2134, 0.862, 0.5505], ["O", 0.2013, 0.4249, 0.9525], ["O", 0.4976, 0.4992, 0.7776], ["N", 0.9092, 0.0489, 0.7692], ["Y", 0.6166, 0.3909, 0.9081], ["Si", 0.4295, 0.8051, 0.6038], ["O", 0.4134, 0.8673, 0.6953], ["Y", 0.8018, 0.0306, 0.711], ["O", 0.6699, 0.9138, 0.734], ["N", 0.0876, 0.4015, 0.5459], ["Y", 0.1055, 0.8714, 0.904], ["O", 0.5714, 0.3891, 0.8447], ["O", 0.5376, 0.3272, 0.7159], ["N", 0.1249, 0.1747, 0.7525], ["N", 0.2332, 0.3392, 0.8088], ["O", 0.596, 0.678, 0.8031], ["O", 0.4166, 0.8435, 0.5561], ["Y", 0.6086, 0.0435, 0.6302], ["N", 0.7693, 0.0072, 0.9326], ["Y", 0.2436, 0.4326, 0.5062], ["Si", 0.7496, 0.2067, 0.5771], ["Si", 0.6745, 0.6263, 0.9245], ["O", 0.9038, 0.7221, 0.8008], ["O", 0.0052, 0.3088, 0.6615], ["Si", 0.5806, 0.6018, 0.7613], ["N", 0.8809, 0.3857, 0.4753], ["O", 0.2341, 0.5239, 0.6608], ["N", 0.533, 0.6859, 0.7231], ["Si", 0.2313, 0.2751, 0.763], ["Y", 0.0838, 0.9792, 0.7443], ["O", 0.4432, 0.1999, 0.5579], ["O", 0.0364, 0.4746, 0.8977], ["N", 0.2399, 0.363, 0.722], ["N", 0.1239, 0.1971, 0.6097], ["Y", 0.5739, 0.8599, 0.7921], ["O", 0.4463, 0.3975, 0.4856], ["Y", 0.8872, 0.9135, 0.8147], ["N", 0.8913, 0.2334, 0.5852], ["O", 0.0007, 0.7672, 0.9469], ["O", 0.6032, 0.5252, 0.566], ["O", 0.3968, 0.8263, 0.7685], ["Y", 0.6282, 0.8764, 0.8912], ["O", 0.9391, 0.0988, 0.6513], ["O", 0.2967, 0.675, 0.718], ["Y", 0.9043, 0.9418, 0.6137], ["O", 0.9266, 0.8883, 0.8816], ["O", 0.4983, 0.9719, 0.4888], ["Y", 0.4693, 0.5683, 0.8432], ["Y", 0.9399, 0.2799, 0.8903], ["Si", 0.985, 0.2035, 0.6235], ["O", 0.9584, 0.9048, 0.702], ["O", 0.824, 0.4402, 0.6618], ["Y", 0.1671, 0.409, 0.6089], ["Si", 0.8902, 0.0056, 0.9049], ["Y", 0.3894, 0.9981, 0.8956], ["O", 0.271, 0.8269, 0.4901], ["N", 0.6614, 0.1247, 0.4705], ["Si", 0.3329, 0.9434, 0.6649], ["N", 0.6326, 0.1452, 0.9751], ["O", 0.7114, 0.2954, 0.5414], ["Si", 0.405, 0.7551, 0.7259], ["Si", 0.1292, 0.104, 0.9395], ["O", 0.349, 0.4294, 0.8725], ["O", 0.5024, 0.8733, 0.9426], ["N", 0.8308, 0.7066, 0.6923], ["O", 0.5489, 0.4667, 0.6423], ["Y", 0.7018, 0.137, 0.8371], ["O", 0.8319, 0.2824, 0.7159], ["N", 0.8734, 0.9187, 0.4806], ["Y", 0.174, 0.2091, 0.6853], ["O", 0.7434, 0.7214, 0.8974], ["O", 0.2461, 0.2479, 0.4993], ["O", 0.0424, 0.5489, 0.6155], ["Y", 0.3855, 0.4258, 0.6828], ["O", 0.227, 0.0093, 0.6872], ["Si", 0.0608, 0.445, 0.9467], ["Y", 0.172, 0.158, 0.842], ["Y", 0.0537, 0.6082, 0.5469], ["Y", 0.8772, 0.6103, 0.747], ["Y", 0.1709, 0.6897, 0.6405], ["Y", 0.4489, 0.7837, 0.4937], ["Y", 0.7155, 0.6849, 0.5523], ["Si", 0.0443, 0.7192, 0.81], ["O", 0.7931, 0.2896, 0.8134], ["O", 0.1258, 0.147, 0.9874], ["O", 0.5449, 0.8601, 0.6229], ["N", 0.1345, 0.2068, 0.9051], ["O", 0.3398, 0.4592, 0.5687], ["O", 0.6478, 0.1323, 0.6872], ["Si", 0.9385, 0.8831, 0.5258], ["O", 0.0622, 0.6997, 0.8603], ["Y", 0.4175, 0.2853, 0.8227]]}, "definitions": "The barrier for holes is the channel's valence edge less the insulator's, and that for electrons is the insulator's conduction edge less the channel's. By our own rule, the glass's valence edge passes over one filled level for every 20 anions, which in oxides usually puts it 0.2 to 0.7 eV under the highest, and with nitrogen can put it further. Its conduction edge passes over up to as many empty levels that are spread over fewer than ten atoms.", "run_times": ["r²SCAN and HSE06 on the channel's crystal in our DFT code (8 atoms): 279 s on 16 vCPUs (AMD EPYC).", "melt, quench and vibrations of the glass with PET-MAD, 6 runs (107 atoms): 1,615 to 1,729 s each on 4 vCPUs (Intel Xeon).", "r²SCAN relaxation of the glass in our DFT code, 6 runs (107 atoms): 178 to 528 s each on 16 vCPUs (AMD EPYC, Intel Xeon).", "levels of the glass in our DFT code, once with HSE06 and twice with dielectric-dependent PBE0, 6 runs (107 atoms): 208 to 391 s each on 16 vCPUs (AMD EPYC, Intel Xeon).", "melt and quench of the insulator on the channel with PET-MAD, 10 runs (245 atoms): 711 to 1,423 s each on 16 vCPUs (Intel Xeon).", "r²SCAN relaxation of the stack in our DFT code, 10 runs (245 atoms): 233 to 902 s each on 16 vCPUs (AMD EPYC, Intel Xeon)."]}